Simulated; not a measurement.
{"formula": "AgInGeSe4", "space_group": "I-4", "property": "relaxed structure and formation energy", "method": {"name": "r²SCAN+rVV10", "program": "dft", "known_error": "On compounds with a large volume per atom in our tests, it missed measured formation enthalpies by 0.06 eV per atom and volumes by 1.7% on average. Its competing phases and elements may have used any of our builds. Put on one zero, their energies agreed within 0.13 meV per atom in nine of ten, but about one magnetic run in fifty ended in another state."}, "notes": ["A learned potential took the relaxation's first steps, and DFT finished it. No distortion of lower symmetry was looked for, except any that an order of spins or orbitals brings, so the crystal may be unstable against one.", "The hull is built from a list of measured and predicted phases of these elements, in the same method. Most of those were relaxed by a learned potential and then loosely by DFT, which in a few left the potential's cell as it was.", "In our tests the cohesive energies of 22 transition metals missed by 0.4 eV per atom on average, and a compound carries its elements' errors in proportion.", "The formation energy is relative to fcc Ag, fcc In, diamond Ge and trigonal Se.", "Our list of phases has no other structure of this formula, so none was compared.", "The relaxed crystal is itself among the listed phases, one from the Materials Project.", "r²SCAN+rVV10 puts Cu's and Ag's filled d levels too high, so such a compound's gap is typically 0.6 to 1.1 eV too narrow, and can close."], "structure": {"cell": {"a": 5.772, "c": 10.904}, "sites": [["Ag", "2a", 0, 0, 0], ["In", "2c", 0, 0.5, 0.25], ["Ge", "2b", 0, 0, 0.5], ["Se", "8g", 0.2012, 0.2572, 0.6324]], "relaxed_in": "r²SCAN+rVV10", "before_relaxation": {"source": "a calculated one from the Materials Project", "space_group": "I-4", "cell": {"a": 5.886, "c": 11.137}, "sites": [["Ag", "2a", 0, 0, 0], ["In", "2c", 0, 0.5, 0.25], ["Ge", "2b", 0, 0, 0.5], ["Se", "8g", 0.2051, 0.2544, 0.6311]]}}, "values": {"formation_energy_eV_per_atom": -0.435, "energy_above_hull_meV_per_atom": 0, "cohesive_energy_eV_per_atom": 3.39, "band_gap_eV": 1.36, "gap_is_direct": true, "least_direct_gap_eV": 1.36, "density_g_per_cm3": 5.59, "volume_Å3_per_atom": 25.95, "magnetic_order": "none", "dimensions_of_bonding": 3, "is_polar": false, "nearest_neighbours_Å": {"Ge–Se": 2.37, "In–Se": 2.61, "Ag–Se": 2.65}, "neighbours": {"Ag": "4 Se at 2.65 Å [AgSe₄ tetrahedron, angles 107 to 114°]", "In": "4 Se at 2.61 Å [InSe₄ tetrahedron, angles 104 to 121°]", "Ge": "4 Se at 2.37 Å [GeSe₄ tetrahedron, angles 105 to 112°]", "Se": "1 Ge at 2.37 Å, 1 In at 2.61 Å and 1 Ag at 2.65 Å"}, "shortest_distances_of_other_pairs_Å": {"Ag–In": 3.97, "In–Ge": 3.97}, "lowest_mixture_of_other_formulas": [{"formula": "Ag2In2GeSe6", "space_group": "Cc", "share_of_atoms": 0.786, "formation_energy_eV_per_atom": -0.451, "structure_is_from": "the Materials Project"}, {"formula": "GeSe2", "space_group": "I-42d", "share_of_atoms": 0.214, "formation_energy_eV_per_atom": -0.301, "structure_is_from": "the Materials Project"}], "energy_above_that_mixture_meV_per_atom": -16}, "measured": ["Measured on AgInGeSe4 (tetragonal): band gap 1.58 eV."], "notes_on_the_results": {"notes": ["Through its 4 Se, Ag shares corners with 4 In and 4 Ge. Through its 4 Se, In shares corners with 4 Ag and 4 Ge. Through its 4 Se, Ge shares corners with 4 Ag and 4 In.", "No moments survive from a start with parallel spins.", "The band gap is direct, at Γ."]}, "run_times": {"relaxation_and_ground_state": ["The learned potential PET-MAD, first guess at the structure, which DFT may not use (7 atoms): 12 s on 4 vCPUs (AMD EPYC).", "r²SCAN+rVV10 single point, 2 runs (7 atoms): 15 s (4×4×4 k-mesh, spin-polarised) and 18 s (200 k-points) on 4 vCPUs (AMD EPYC).", "r²SCAN+rVV10 relaxation (7 atoms, 4×4×4 k-mesh, 5 steps): 26 s on 4 vCPUs (AMD EPYC).", "r²SCAN+rVV10 single point with band energies, 2 runs (7 atoms, 4×4×4 k-mesh): 8 s (bands at 18 k-points) and 19 s (bands at 62 k-points) on 4 vCPUs (AMD EPYC).", "Together these used 6.5 vCPU-minutes."]}}